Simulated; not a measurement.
{"formula": "CaNiRuGa2", "space_group": "I-4m2", "property": "Bader charges", "method": {"name": "r²SCAN, with Bader's analysis of the density", "program": "our DFT code", "known_error": "In our tests on over 100 crystals, our DFT code's and VASP's mean charges of an element differed by 0.01 e in the median, and by about 0.3 e at most, in perchlorates, where our DFT code's match a calculation with all the electrons."}, "notes": ["A Bader charge is not an oxidation state: in a salt it's usually smaller, and in an alloy it also counts how the atoms share the space.", "Our own script averages the atoms' charges, and gives any maximum of the density on a bond between two like atoms of a non-metal or metalloid to those atoms.", "Electrons between the atoms, as in an electride, count as an atom's unless the density has a maximum there."], "values": {"mean_charges_e": {"Ca": 1.43, "Ni": -0.39, "Ru": -0.76, "Ga": -0.14}, "mean_basin_volumes_Å3": {"Ca": 13.7, "Ni": 16.1, "Ru": 21.5, "Ga": 18.1}}, "structure": {"cell": {"a": 4.165, "c": 10.066}, "sites": [["Ca", "2a", 0, 0, 0], ["Ni", "2c", 0, 0.5, 0.25], ["Ru", "2d", 0, 0.5, 0.75], ["Ga", "4e", 0, 0, 0.3683]], "relaxed_in": "r²SCAN", "starting_structure": "a calculated one from the Alexandria database"}, "ground_state": {"method": "r²SCAN", "program": "our DFT code", "energy_above_hull_meV_per_atom": 21, "magnetic_order": "none"}, "run_times": {"this_property": ["Our DFT code, r²SCAN single point with Bader charges (5 atoms, 972 k-points): 26 s on 4 vCPUs (AMD EPYC)."]}}